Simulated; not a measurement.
{"film": "amorphous In–Ga–Zn oxide (In:Ga:Zn = 3:1:1)", "defect": "one H in an oxygen vacancy", "method": "Plane-wave PAW DFT in VASP 6.6.1, with the potentials In_d, Ga_d_GW, Zn, O and H, at 450 eV, in a periodic amorphous cell of about 72 metal atoms, made self-consistent at the one k-point (¼, ¼, ¼). Each run begins with a rough one in PBEsol, which in a charged cell gives a BRMIX warning, as it starts from neutral atoms. Every run is a single point at a structure that r²SCAN relaxed in our DFT code, in a cell that a learned potential had quenched. A defect's structure is a minimum from a search about one site. It needn't be the lowest there, nor its charge the stable one. The cell has one defect for about 100 O, and a uniform background cancels any charge. Its O are matched to the perfect film's by the least movement, which also names any vacant site, and a distance from the defect is from the nearest of that site and its H. r²SCAN and LAK are meta-GGAs, and HSE06 is a screened hybrid. A quadrupole coupling, as NMR sees it, is C_Q = eQV_zz/h, where V_zz is the largest principal value in size of the electric field gradient at the nucleus, with the atoms at rest and no spin. η is that tensor's asymmetry, from 0 to 1, and near 1 the sign of C_Q means little. Q is 2.85783 for ²H, −25.58 for ¹⁷O, 772 for ¹¹⁵In, 107 for ⁷¹Ga and 122 for ⁶⁷Zn, in mb (Pyykkö, Mol. Phys. 116, 1328, 2018), the last good to 8%. The cores are frozen, so their polarisation is left out. The atoms described are any H, any hydroxyl's O, the nearest metal to any H on metal and, where electrons are trapped, the nearby metal or pair of metals whose spheres gain most s electrons in r²SCAN. Beside an H, those must also match the metals that hold the electrons in our DFT code. If that leaves no O or no metal, the most changed one is added, which is that within 4 Å whose 1s level the defect moves most, up or down. In, Ga and Zn count as bonded to O within 2.65, 2.35 and 2.5 Å, and to H within 2.45, 2.2 and 2.25, and H to O within 1.3.", "film's_making": "The film is modelled by 8 cubic, periodic and stoichiometric cells of 168 atoms, with no surface and no hydrogen of their own. A learned potential cooled each from a melt, at 10 K/ps from 1,900 to 700 K, at no pressure. r²SCAN relaxed the cells to zero pressure, though a cube keeps a shear stress of about 1 GPa, and aged them: it put a vacancy (neutral, and +2) or a proton at each O, or a hydride beside each metal atom, relaxed, undid that and relaxed again, and kept any form that was over 0.04 eV lower with no O–O or metal–metal bond. A wider search can still find lower ones. A sputtered or ALD film isn't made so, and its structure may differ.", "known_errors": "Against PySCF's r²SCAN with all electrons in 11 small molecules, the gradients at In, Ga and Zn were on average 10 to 12% too small with the usual potentials, and 2 to 4% with semicore ones, which free the next s and p shells. With either they were about 4% too small at O, and 3% too large at H. In four cells of amorphous InGaZnO₄, semicore potentials raised In's by 10%, Ga's by 9% and Zn's by 4%. No value here is corrected for that. In five defects' cells with the usual potentials, a cutoff of 600 eV or four k-points moved an element's in r²SCAN by under 1% on average. No larger cell was tried, and no second code has repeated a film.", "lab_check": "Against seven measured couplings of Zn, Ga and O in crystalline oxides and hydroxides, r²SCAN's median miss was 20%, which misses our bar of 15%, LAK's 20% and HSE06's 18%. r²SCAN's were 20 to 26% too small at three Ga, 43% at the one Zn, and up to 17% too large at three O. With semicore potentials, which we tried afterwards, its median miss was 18%. We found none at In or H, or in a film.", "series": "Quadrupole couplings: single H atoms in oxygen vacancies in amorphous In–Ga–Zn oxide (In:Ga:Zn = 3:1:1)", "cell": {"name": "cell 7, site 113", "atoms_with_no_defect": "In42 Ga14 Zn14 O98", "side_Å": 12.91, "film's_density_g/cm³": 6.27}, "charge": "−1", "hydrogen_is": "H on metal", "metals_about_the_vacant_site_in_the_perfect_film": "In2Ga", "atoms_within_4_Å_of_the_defect_or_described_below,_by_their_numbers_in_this_cell,_xyz_in_Å": "the vacant site: 0.75 0.05 0.51; H 167: 0.00 0.00 0.00; In 36: -0.32 1.69 0.17; O 117: 2.62 -0.13 0.66; Ga 48: 2.18 -0.07 -1.21; In 2: 1.35 -0.69 2.61; O 121: -1.17 -2.11 -0.53; O 87: 0.43 1.25 2.68; O 160: 1.36 1.62 -1.69; Ga 52: -0.61 -1.77 -2.23; O 132: -0.01 -2.31 2.20; O 75: 1.26 -1.43 -2.35; O 135: 1.95 -2.73 0.01; O 109: -2.12 1.99 1.10; O 155: 0.92 3.34 0.79; O 120: -1.41 -0.34 -3.05; In 6: 2.13 2.48 2.51; Zn 61: -1.82 -1.76 2.36; O 107: -1.52 2.79 -1.59; In 38: 0.17 -3.66 0.47; O 100: 3.27 0.73 3.14; In 3: 3.61 -2.24 1.11; O 79: -1.99 -0.07 3.37; O 146: 2.84 -2.07 3.12; In 37: 4.59 -0.69 -2.15", "about_this_form": ["A wider search in r²SCAN has since found a lower form at this site and charge.", "Its H is bonded as at charge +1, and metals nearby trap the two further electrons. Except in Ga-rich films with no In, such forms nearly always lie over their site's form at +1 in HSE06, even with the Fermi level at the conduction edge."], "nuclei": [{"nucleus": "²H of atom 167", "is": "an H on metal", "neighbours_(and_how_many_O_each_metal_has)": "In at 1.73 Å (4 O); nearest O at 2.47 and 2.71 Å", "C_Q_MHz": {"r²SCAN": 0.056, "LAK": 0.059, "HSE06": 0.056}, "η": {"r²SCAN": 0.1, "LAK": 0.1, "HSE06": 0.11}}, {"nucleus": "¹⁷O of atom 87", "is": "the most changed O within 4 Å", "neighbours_(and_how_many_O_each_metal_has)": "Ga at 1.92 Å (5 O), In at 2.10 Å (5 O), In at 2.15 Å (6 O)", "from_the_defect_Å": 2.5, "in_the_perfect_film": "Ga at 1.85 Å (5 O), In at 2.09 Å (5 O), In at 2.21 Å (6 O)", "moved_from_there_Å": 0.22, "in_the_perfect_film_in_r²SCAN": {"C_Q_MHz": 4.23, "η": 0.67}, "C_Q_MHz": {"r²SCAN": 3.96, "LAK": 3.8, "HSE06": 4.04}, "η": {"r²SCAN": 0.15, "LAK": 0.12, "HSE06": 0.18}}, {"nucleus": "¹¹⁵In of atom 36", "is": "the nearest metal to an H on metal", "neighbours": "O at 2.04, 2.16, 2.39 and 2.51 Å; H at 1.73 Å; nearest metal In at 3.19 Å", "from_the_defect_Å": 1.73, "in_the_perfect_film": "O at 2.03, 2.07, 2.15, 2.31 and 2.35 Å; nearest metal Ga at 3.04 Å", "moved_from_there_Å": 0.12, "in_the_perfect_film_in_r²SCAN": {"C_Q_MHz": 274, "η": 0.88}, "C_Q_MHz": {"r²SCAN": 439, "LAK": 433, "HSE06": 459}, "η": {"r²SCAN": 0.89, "LAK": 0.88, "HSE06": 0.89}}, {"nucleus": "¹¹⁵In of atom 37", "is": "a metal with a share of the trapped electrons", "neighbours": "O at 2.16, 2.17, 2.30 and 2.36 Å; nearest metal Ga at 2.66 Å", "from_the_defect_Å": 4.73, "in_the_perfect_film": "O at 2.06, 2.09, 2.12, 2.22 and 2.41 Å; nearest metal Zn at 3.06 Å", "moved_from_there_Å": 0.29, "s_electrons_gained_in_r²SCAN": 0.16, "in_the_perfect_film_in_r²SCAN": {"C_Q_MHz": 236, "η": 0.99}, "C_Q_MHz": {"r²SCAN": -302, "LAK": -321, "HSE06": -324}, "η": {"r²SCAN": 0.41, "LAK": 0.38, "HSE06": 0.4}}, {"nucleus": "⁷¹Ga of atom 48", "is": "a metal with a share of the trapped electrons", "neighbours": "O at 1.93, 1.94 and 2.00 Å; nearest metal In at 2.66 Å", "from_the_defect_Å": 2.24, "in_the_perfect_film": "O at 1.83, 1.83, 1.90 and 1.99 Å; nearest metal In at 3.04 Å", "moved_from_there_Å": 0.5, "s_electrons_gained_in_r²SCAN": 0.07, "in_the_perfect_film_in_r²SCAN": {"C_Q_MHz": 20.5, "η": 0.34}, "C_Q_MHz": {"r²SCAN": 15.4, "LAK": 15.5, "HSE06": 15.8}, "η": {"r²SCAN": 0.28, "LAK": 0.16, "HSE06": 0.26}}], "other_atoms_within_4_Å": {"columns": "the atom (and its neighbours), its distance from the defect in Å, C_Q in MHz in the perfect film in r²SCAN, the same here in r²SCAN, LAK and HSE06, and η here in r²SCAN", "rows": ["O 117 (In3Ga, was In2Ga) 1.89 5.71 -3.21 -3.01 -3.29 0.83", "In 2 (6 O) 2.31 189 -237 -235 -247 0.96", "O 121 (InGa2) 2.47 3.94 4.02 3.77 4.14 0.74", "O 160 (In2GaZn) 2.71 3.18 4.35 4.19 4.40 0.32", "Ga 52 (4 O) 2.91 -16.0 -14.4 -14.2 -14.8 0.54", "O 132 (In3Zn) 3.00 3.15 -3.73 -3.56 -3.91 0.98", "O 75 (In2Ga2) 3.02 4.79 4.41 4.20 4.54 0.53", "O 135 (In3) 3.07 3.04 4.41 4.09 4.68 0.21", "O 109 (In2Zn) 3.11 4.69 4.36 3.88 4.71 0.69", "O 155 (In4) 3.30 -1.79 -2.07 -2.02 -2.12 0.44", "O 120 (InGaZn) 3.38 5.17 5.29 4.91 5.52 0.76", "In 6 (5 O) 3.43 152 225 220 235 0.80", "Zn 61 (4 O) 3.46 37.8 38.9 39.8 39.5 0.32", "O 107 (In4) 3.55 3.11 2.96 2.87 3.05 0.46", "In 38 (6 O) 3.69 -157 -244 -244 -257 0.17", "O 100 (In3Zn2, was In3Zn) 3.70 2.15 -2.35 -2.24 -2.42 0.77", "In 3 (6 O, was 5 O) 3.71 292 290 290 303 0.64", "O 79 (InGaZn2) 3.91 -1.81 -2.10 -2.05 -2.13 0.57", "O 146 (In3Zn) 3.96 2.65 2.42 -2.26 2.58 0.99"]}, "run_times": ["r²SCAN ground state, with core levels and field gradients, in VASP, 2 runs (168 atoms): 625 to 1,028 s each on 16 vCPUs (AMD EPYC, Intel Xeon).", "LAK ground state, with core levels and field gradients, in VASP (168 atoms): 1,973 s on 16 vCPUs (Intel Xeon).", "HSE06 ground state, with core levels and field gradients, in VASP (168 atoms): 3,423 s on 16 vCPUs (AMD EPYC)."]}